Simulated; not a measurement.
{"formula": "BaBiO2F", "space_group": "P2_1/m", "property": "effective masses", "method": {"name": "r²SCAN without spin–orbit coupling or phonons, as the bare bands' conductivity masses, averaged over each edge's carriers at 300 K", "program": "The DFT code and BoltzTraP2 26.3.1", "known_error": "In our tests against HSE06 with spin–orbit coupling, r²SCAN's mean masses were 8% off for the electrons of 12 semiconductors and 13% off for the holes of nine, which were mostly too light."}, "notes": ["A carrier's mass is the harmonic mean over directions.", "The distance to the next band is the least at one k-point, among the states within 0.1 eV of the edge.", "Spin–orbit coupling on its heavy atoms can change the masses markedly.", "Coordinates of k are in the reciprocal axes of the conventional cell."], "caution": "The crystal's structure or ground state is in some doubt; see the notes after the results.", "structure": {"cell": {"a": 6.986, "b": 4.308, "c": 8.205, "beta": 118.02}, "sites": [["Ba", "2e", 0.2239, 0.25, 0.4665], ["Bi", "2e", 0.1826, 0.25, 0.9622], ["O", "2e", 0.0254, 0.25, 0.6796], ["O", "2e", 0.9367, 0.25, 0.0522], ["F", "2e", 0.529, 0.25, 0.3683]], "relaxed_in": "r²SCAN", "starting_structure": "a calculated one from the Open Quantum Materials Database"}, "values": {"electron_mass_mₑ": 1.5, "electron_masses_by_direction_mₑ": {"at 10° from a": 1.1, "along b": 1.3, "at 10° from the normal to the ab plane": 3.1}, "electron_density_of_states_mass_mₑ": 1.6, "effective_density_of_conduction_states_at_300_K_per_cm3": 5.1e+19, "conduction_bottom_at": "zone-boundary point k = (0.5, 0, −0.5)", "distance_to_the_next_conduction_band_eV": 1.13, "hole_mass_mₑ": 1.7, "hole_masses_by_direction_mₑ": {"at 11° from a": 1.3, "along b": 1.7, "at 11° from the normal to the ab plane": 2.6}, "hole_density_of_states_mass_mₑ": 1.6, "effective_density_of_valence_states_at_300_K_per_cm3": 5.3e+19, "valence_top_at": "zone-boundary point k = (0, 0, 0.5)", "distance_to_the_next_valence_band_eV": 0.64}, "ground_state": {"method": "r²SCAN", "program": "dft", "energy_above_hull_meV_per_atom": 50, "magnetic_order": "none"}, "notes_on_the_results": {"notes": ["The remaining notes are on the crystal's structure and ground state.", "The crystal's relaxation moved far from the starting structure.", "Without spin–orbit coupling, a wide gap in r²SCAN of an oxide of Bi is typically within about 10% of the measured edge of absorption."]}, "run_times": {"this_property": ["r²SCAN single point with band energies (10 atoms, 48 k-points, bands at 72 k-points): 15 s on 4 vCPUs (AMD EPYC).", "r²SCAN single point with band energies, 4 runs (10 atoms, 48 k-points): from 8 s (bands at 285 k-points) to 12 s (bands at 320 k-points) on 16 vCPUs (AMD EPYC), summing to 42 s.", "BoltzTraP2, band interpolation and Boltzmann transport (10 atoms, 4 bands, 582 irreducible k-points): 9 s on 4 vCPUs (AMD EPYC).", "Together these used 13 vCPU-minutes."]}}